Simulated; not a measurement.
{"step": "SiCl* → Cl* + Si*", "covered_by": "Si*, 14 in the cell, or 14.4 a nm²", "face": "CsCl-type RuSi(110)", "about": "Part of a network of reactions for the thermal atomic layer deposition of RuSi on itself. The slab was cut from the crystal at rev-vdW-DF2's lattice (a = 2.931 Å), and is 6.3 Å thick, with its lowest 50% of atoms held and Ru and Si outermost. In rev-vdW-DF2 it had the lowest surface energy of 8 endings of 5 low-index faces that aren't polar, each in its smallest cell, at chemical potentials midway between those of the film's equilibria with its two neighbouring solids. In rev-vdW-DF2's tests of this slab with Cl, CO and an adatom, a finer k-mesh than the energies' moved an energy of adsorption by up to 0.03 eV (1.5%), a wider cell (where the site was the same) by 0.02 eV (1.1%), and more held layers by 0.04 eV (2.2%), where the percentages are of those energies' mean size. The film is taken to be this form of the crystal, though it may grow in another, or be amorphous.", "method": "Plane-wave PAW DFT in our DFT code. rev-vdW-DF2 made the structures and vibrations, from starts that learned potentials proposed, and r²SCAN+rVV10, optB88-vdW and RPBE are single points on those structures. optB88-vdW is close kin to rev-vdW-DF2, so their agreement shows little. RPBE has no dispersion, so it binds large fragments too weakly, to the slab and to each other. A star marks what is adsorbed. Energies are electronic, with no zero-point energy unless they say so. PET-MAD ran with D3 dispersion. The slab is Ru32Si32, with its lowest 32 atoms held, in a cell of 0.97 nm² by 25 Å, with a dipole correction. Its k-mesh is 2×2 shifted for structures and 3×3 for energies, which are extrapolated from a Gaussian smearing of 0.2 eV. Each energy had a search for lower electronic states. rev-vdW-DF2's also tested for a magnet, and the other methods have spin only where it found one. In a bond or a structure the slab's atoms are marked (s) and the layer's (l), and z is from the slab's highest atom under the layer alone. Atoms count as bonded within 1.22 times the sum of their covalent radii plus 0.1 Å, and hollows of different stacking aren't told apart. Wavenumbers are with the slab held still, so by the reduced mass the stretch of a bond to one of its atoms is too low, by up to about half where that atom is much the lighter. The layer is held still too, so the stretch of a heavy atom's bond to one of its light atoms can be several times too low. The layer serves as the surface. Its atoms stay near their places in the lowest arrangement found in which all touch the slab, and none of the slab's moves by over about 1.8 Å. Each energy is taken against that layer alone. Whatever the equation names is added to the whole layer. Whether such a layer would form, or last at a process's temperature, isn't tested here. Each reactant and product is at its lowest found, in a cell of its own with the whole layer.", "the_layer_alone_in_rev-vdW-DF2": {"copies_by_their_bonds": {"Si to 1 Ru and 1 Si": 10, "Si to 2 Ru and 1 Si": 4}, "contacts_of_bonding_length_between_copies": {"Si–Si": 22}}, "search": "The learned potential PET-MAD began 18 scans and 40 guesses with the bonds half made, and refined the lowest. DFT tried 2 of its lowest paths, and a lower one may exist. Moves between sites are taken to be faster than the step.", "known_errors": ["Against 15 barriers of small molecules on Ru, Rh, Ir and NiAl, derived from measurements (three are those of functionals that match molecular beams, one of them RPBE), the mean absolute error was 0.41 eV (46% of the mean size) in rev-vdW-DF2, 0.50 (55%) in r²SCAN+rVV10, 0.35 (39%) in optB88-vdW and 0.16 (18%) in RPBE. On average rev-vdW-DF2 put the 7 from the gas 0.56 eV (77%) too low, the 5 splittings on the surface 0.29 eV (31%) too low and the 3 recombinations 0.28 eV (22%) too high. In rev-vdW-DF2, 29 differences between them of over 0.2 eV (0.87 on average) were 58% off, and 86% had the right sign. So rev-vdW-DF2 missed our pass mark (0.2 eV and 25%, with differences under 50% off and 85% right in sign). RPBE met it. Trends between faces are barely tested. No measured case had a halogen, a precursor or a large ligand, or was on Mo or a silicide.", "That check is of clean faces. Among spectators only two values were checked, water's binding among O on Ru and CO's barrier to burning among O on Rh (with 0.44 of a layer, against the measured 0.5), and the mean absolute error was 0.18 eV (20% of the mean size) in rev-vdW-DF2, 0.33 (37%) in r²SCAN+rVV10, 0.18 (21%) in optB88-vdW and 0.27 (30%) in RPBE. These are too few for a pass.", "A lower arrangement may exist. A fragment that is no step's reactant has seldom had such a start.", "Of 161 random states and tops on covered faces, a search twice as long from another seed found one lower by over 0.1 eV for 29 (18%), by 1.12 eV at most, and only a higher one for 25. It found one for 1 of the 2 that had none.", "In 14 random cases with no spin in the narrower cells, VASP's r²SCAN+rVV10 gave the saddles' heights over their two ends within 0.008 eV of this program's on average (1.0% of their mean size), and 0.04 eV at worst."], "outcome": "The top is a saddle that was converged on DFT's forces, with a negative curvature along its mode. DFT relaxations from its two sides gave the structures before and after it. Those could stop at 0.05 eV/Å, so either may be a shelf and no true minimum.", "top_above_the_reactants_eV": {"covered": {"rev-vdW-DF2": 1.07, "r²SCAN+rVV10": 1.32, "optB88-vdW": 1.23, "RPBE": 1.06, "range": "0.26 eV, 22% of their mean size (0.25 eV without RPBE)"}, "clean": {"rev-vdW-DF2": 0.82, "r²SCAN+rVV10": 0.99, "optB88-vdW": 0.79, "RPBE": 1.05}}, "top_above_the_products_eV": {"covered": {"rev-vdW-DF2": 1.05, "r²SCAN+rVV10": 1.09, "optB88-vdW": 1.27, "RPBE": 1.07, "range": "0.22 eV, 20% of their mean size (0.22 eV without RPBE)"}, "clean": {"rev-vdW-DF2": 0.11, "r²SCAN+rVV10": 0.13, "optB88-vdW": 0.08, "RPBE": 0.05}}, "reaction_energy_eV": {"covered": {"rev-vdW-DF2": 0.03, "r²SCAN+rVV10": 0.22, "optB88-vdW": -0.04, "RPBE": -0.01, "range": "0.26 eV, of values near zero (0.26 eV without RPBE)", "signs": "differ"}, "clean": {"rev-vdW-DF2": 0.71, "r²SCAN+rVV10": 0.86, "optB88-vdW": 0.72, "RPBE": 1.0}}, "rise_of_the_top_from_the_clean_face_eV": {"rev-vdW-DF2": 0.67, "r²SCAN+rVV10": 0.76, "optB88-vdW": 0.58, "RPBE": 0.46, "range": "0.30 eV, 49% of their mean size (0.18 eV without RPBE)", "signs": "agree"}, "rates": {"about": "By transition-state theory, at kT/h over the highest in free energy of the top and the two sides, with no tunnelling, diffusion or count of equivalent paths. Where two fragments meet, a constant is per site, and is to be multiplied by both coverages. The adsorbate's atoms vibrate harmonically on a rigid slab, with imaginary modes and those under 50 cm⁻¹ raised to that, which understates the entropy of what is loosely bound. They leave out the layer's own vibrations and the entropy of its arrangements.", "°C": [200, 300, 400], "forward": {"rev-vdW-DF2_zero_point_change_to_the_top_eV": -0.04, "rev-vdW-DF2_prefactor_over_the_top_at_300_°C_per_s": "7.2e+12", "log10_rate_constant_per_s": {"rev-vdW-DF2": [1.8, 3.8, 5.2], "r²SCAN+rVV10": [-0.8, 1.6, 3.3], "optB88-vdW": [0.1, 2.4, 4.0], "RPBE": [2.0, 3.9, 5.3], "range": [2.8, 2.3, 2.0], "range_without_RPBE": [2.6, 2.2, 1.9]}}, "backward": {"rev-vdW-DF2_zero_point_change_to_the_top_eV": -0.02, "rev-vdW-DF2_prefactor_over_the_top_at_300_°C_per_s": "5.7e+12", "log10_rate_constant_per_s": {"rev-vdW-DF2": [1.8, 3.8, 5.1], "r²SCAN+rVV10": [1.3, 3.4, 4.8], "optB88-vdW": [-0.6, 1.8, 3.4], "RPBE": [1.6, 3.6, 5.0], "range": [2.4, 2.0, 1.7], "range_without_RPBE": [2.4, 2.0, 1.7]}}}, "in_rev-vdW-DF2": {"apart": {"SiCl*": "Si to 3 Si", "Cl*": "Cl to 1 Si", "Si*": "Si to 3 Si"}, "along_the_path": {"before": {"eV_against_the_top_on_the_structures_mesh": -0.25, "parting_Si1–Cl2_Å": 2.17, "bonded": "Si to 2 Si"}, "top": {"eV_against_the_top_on_the_structures_mesh": 0.0, "parting_Si1–Cl2_Å": 2.47, "bonded": "Si to 2 Si; Cl to 1 Si"}, "after": {"eV_against_the_top_on_the_structures_mesh": -0.9, "parting_Si1–Cl2_Å": 3.89, "bonded": "Si to 3 Si; Cl to 1 Si"}}, "at_the_top": {"bonds_to_the_slab_Å": {"Si1–Si(l)": [2.35, 2.5], "Cl2–Si(l)": [2.38]}, "own_bonds_Å": {"Si1–Cl2": 2.47}, "bader_charge_e": -0.24, "bader_charges_e": {"Si1": 0.41, "Cl2": -0.66}, "work_function_eV": {"the_layer_alone": 4.31, "with_it": 4.69}, "wavenumbers_cm-1": "37 96 102 189 224 310", "structure_Å": "Si1 0.00 0.00 4.18; Cl2 -0.87 2.20 4.90; Si(l) -1.44 0.11 2.32; Si(l) 1.31 0.47 2.10; Si(l) -1.67 2.51 2.68"}}, "notes": ["The equation's Si* is a further atom on the whole layer, which is often bound more weakly than the layer's own, and its coverage isn't the layer's."], "doubts": ["Some of these results are doubtful; see the notes after them."], "notes_on_the_results": {"doubts": ["SiCl* moves distant atoms of the slab or the layer by up to 0.9 Å, so its energy may include a change of the face itself.", "In rev-vdW-DF2 1 of 5 starts of SiCl* didn't stay as they were. The lowest of those moved an atom of the surface by 1.8 Å, 0.13 eV above the given state.", "Cl* moves an atom of the slab or the layer by 0.82 Å, so it doesn't simply lie on the face as that was cut.", "Si* moves distant atoms of the slab or the layer by up to 0.64 Å, so its energy may include a change of the face itself.", "In rev-vdW-DF2 1 of 5 starts of Si* didn't stay as they were. The lowest of those left the surface or changed its bonds, 0.05 eV above the given state.", "On a rigid slab the saddle has no imaginary mode, so its lowest one is left out of the rates.", "The top moves distant atoms of the slab or the layer by up to 1.08 Å, so its energy may include a change of the face itself."]}, "run_times": ["a search for a fragment's layers with the learned potential PET-MAD (84 atoms): 1,604 s on 16 vCPUs (AMD EPYC).", "anneals by molecular dynamics, and relaxations with a learned potential, and not DFT (78 atoms): 102 s on one shared H100.", "relaxations with a learned potential, and not DFT (78 atoms): 2 s on one shared H100.", "rev-vdW-DF2 relaxation of a slab in our DFT code, 5 runs (78 atoms): 53 to 91 s each on 16 vCPUs (AMD EPYC).", "rev-vdW-DF2 single point on a slab in our DFT code, with a search for lower electronic states, 4 runs (78 to 80 atoms): 32 to 253 s each on 16 vCPUs (AMD EPYC, Intel Xeon).", "a search for a fragment's poses with the learned potential PET-MAD (80 atoms): 135 s on 16 vCPUs (AMD EPYC).", "a search for a step's saddles with the learned potential PET-MAD (80 atoms): 428 s on 16 vCPUs (AMD EPYC).", "rev-vdW-DF2 search for a saddle and its ends in our DFT code, with the learned potential PET-MAD choosing the steps (80 atoms): 1,483 s on 16 vCPUs (Intel Xeon).", "r²SCAN+rVV10 single point on a slab in our DFT code, with a search for lower electronic states, 2 runs (78 to 80 atoms): 114 to 232 s each on 16 vCPUs (AMD EPYC, Intel Xeon).", "optB88-vdW single point on a slab in our DFT code, with a search for lower electronic states, 2 runs (78 to 80 atoms): 37 s each on 16 vCPUs (AMD EPYC).", "RPBE single point on a slab in our DFT code, with a search for lower electronic states, 2 runs (78 to 80 atoms): 26 to 34 s each on 16 vCPUs (AMD EPYC, Intel Xeon).", "rev-vdW-DF2 force constants of an adsorbate by finite differences in our DFT code (80 atoms): 118 s on 16 vCPUs (AMD EPYC)."]}